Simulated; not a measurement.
{"formula": "PdAgAu2", "space_group": "P4/mmm", "property": "electric field gradients and quadrupole couplings", "method": {"name": "r²SCAN", "program": "dft", "known_error": "These runs use's own PAW data, which differ from the ground state's."}, "notes": ["The gradients are for atoms at rest. Vzz is the tensor's principal value of largest size. A coupling is the size of eQVzz/h, for the isotope's tabulated quadrupole moment Q (Stone, IAEA, INDC(NDS)-0833, 2021).", "Spin–orbit coupling is left out, which can move the gradients at and beside Au. In our tests it moved some heavy elements' by next to nothing, and Bi's in Bi₂Se₃ by over half."], "caution": "Some of these results are doubtful; see the notes after them.", "values": {"sites": {"Pd": {"Vzz_1e21_V_per_m2": null}, "Ag": {"Vzz_1e21_V_per_m2": -2.41, "asymmetry": 0.0}, "Au": {"Vzz_1e21_V_per_m2": 3.22, "asymmetry": 0.0, "Vzz_axis": "along c", "isotope": "197Au", "quadrupole_coupling_size_MHz": 42.5, "highest_NQR_line_MHz": 21.3}}}, "structure": {"cell": {"a": 2.896, "c": 7.984}, "sites": [["Pd", "1a", 0, 0, 0], ["Ag", "1b", 0, 0, 0.5], ["Au", "2h", 0.5, 0.5, 0.2427]], "relaxed_in": "r²SCAN", "starting_structure": "a calculated one from the Alexandria database"}, "ground_state": {"method": "r²SCAN", "program": "dft", "energy_above_hull_meV_per_atom": 15, "magnetic_order": "none"}, "notes_on_the_results": {"notes": ["In 10²¹ V/m², Vzz comes out as +0.18 (asymmetry 0.00) at Pd. That isn't given as a value, since it changes much with the k-points.", "By Löwdin's projections in the DFT code, Au's d orbitals hold 9.77 electrons, and dxy + dx²−y² − (dxz + dyz)/2 − dz² is −0.01, with z along the axis of Vzz. These counts move charge from anions to cations, so they compare only between sites with like neighbours, and to about 0.03 electron. A positive imbalance makes Vzz more positive, but uneven p orbitals, which aren't counted, often outweigh it.", "The gradient at Au is less sure than the known error says. Those of linear gold(I) were 11 to 38% too small, and those of square-planar gold(III) up to 1.9 mm/s off, most of all where the measured one is near zero.", "At Ag, a coarser mesh of k-points may change the gradient by up to a quarter, or by 0.04 × 10²¹ V/m² where it is small.", "The remaining notes are on the crystal's structure and ground state.", "The crystal lies 15 meV per atom above another structure of this formula, one from Alexandria in space group P4/mmm too but with its atoms arranged differently."]}, "run_times": {"this_property": ["r²SCAN single point with electric field gradients (4 atoms, 14,580 k-points): 2.4 min on 4 vCPUs (Intel Xeon).", "r²SCAN single point with electric field gradients on a coarser k-mesh as a check (4 atoms, 5,488 k-points): 34 s on 4 vCPUs (Intel Xeon).", "r²SCAN single point (4 atoms, 3,072 k-points): 31 s on 4 vCPUs (Intel Xeon).", "Together these used 14 vCPU-minutes."]}}